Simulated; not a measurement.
{"formula": "InP3O9", "space_group": "Cc", "property": "surface energy and band edges", "of": {"face": "(0 0 1)", "terminations": ["O, with O at 0.86 Å, P at 1.02 Å, O at 1.44 Å, PO (out of PO2) at 1.79 Å and O at 2.25 Å beneath it as cut", "O (out of PO2), with P at 1.28 Å, O at 1.36 Å, O at 1.62 Å, O at 2.45 Å, In at 2.59 Å, O at 3.44 Å and PO2 at 3.88 Å beneath it as cut"]}, "method": {"name": "r²SCAN on a slab", "program": "dft"}, "notes": ["The cut isn't flat, but goes round some atoms.", "The cut breaks 6.7 In–O (2.12 to 2.14 Å) and 2.2 P–O (1.60 Å) bonds per nm², for the two new faces together.", "The slab's two sides differ, so its energy and stress are their means, and any pair of numbers is in the order of the terminations.", "The slab is bare and stoichiometric. A learned potential (PET-OMat) chose its cut.", "The remaining notes are on the crystal's structure and ground state.", "The gap in r²SCAN is typically 20 to 30% too narrow, by our tests."], "caution": "Some of these results are doubtful; see the notes after them.", "structure": {"cell": {"a": 13.616, "b": 6.611, "c": 9.703, "beta": 127.56}, "sites": [["In", "4a", 0, 0.2352, 0], ["P", "4a", 0.1447, 0.1045, 0.8289], ["P", "4a", 0.2438, 0.4291, 0.7293], ["P", "4a", 0.355, 0.0835, 0.671], ["O", "4a", 0.0367, 0.1198, 0.831], ["O", "4a", 0.1359, 0.0478, 0.2086], ["O", "4a", 0.1605, 0.4167, 0.0973], ["O", "4a", 0.1685, 0.3211, 0.785], ["O", "4a", 0.2599, 0.2599, 0.6267], ["O", "4a", 0.27, 0.073, 0.0189], ["O", "4a", 0.3661, 0.4944, 0.8902], ["O", "4a", 0.397, 0.0142, 0.3372], ["O", "4a", 0.4523, 0.1621, 0.6598]], "relaxed_in": "r²SCAN", "starting_structure": "a calculated one from the Materials Project", "slab": {"atoms": 78, "thickness_A": 23.1, "surface_cell": {"a": 6.61, "b": 7.57, "gamma": 115.9}}}, "values": {"mean_surface_energy_J_per_m2": null, "ionisation_energy_eV": null, "electron_affinity_eV": null}, "ground_state": {"method": "r²SCAN", "program": "dft", "energy_above_hull_meV_per_atom": 0, "magnetic_order": "none"}, "notes_on_the_results": {"notes": ["As cut, the slab has an electric field inside, from a polar cut or from charge that passes between its sides, and it wasn't relaxed. Another termination of this face needn't have one. Such a field tilts a slab's levels, and makes its energy depend on its thickness. So its figures are unreliable, and none is given as a value."], "on_the_method": {"known_error": "None applies, since it gives no value."}}, "run_times": {"this_property": ["The learned potential PET-OMat, first guess at the structure, which DFT may not use (26 atoms): 17 s on 4 vCPUs (AMD EPYC).", "The learned potential PET-OMat, screening and relaxations of candidate slabs, 7 runs: from 2.4 min (at most 128 atoms, 1 face) to 16 min (at most 128 atoms, 12 faces) on 16 vCPUs, summing to 44 min.", "r²SCAN single point, 25 runs: from 24 s (26 atoms, 120 k-points) to 8.1 min (130 atoms, 35 k-points, cell with vacuum) on 16 vCPUs, summing to 66 min.", "r²SCAN single point, 6 runs (26 atoms): from 40 s (45 k-points) to 53 s (48 k-points) on 4 vCPUs (AMD EPYC), summing to 4.6 min.", "r²SCAN single point (156 atoms, 40 k-points, cell with vacuum): 9.3 min on 32 vCPUs (AMD EPYC).", "r²SCAN relaxation in a fixed cell, 3 runs (cell with vacuum): from 82 s (78 atoms, 4 k-points, 13 steps) to 6.6 min (130 atoms, 15 k-points, 5 steps) on 16 vCPUs (AMD EPYC), summing to 11 min.", "r²SCAN single point with band energies (130 atoms, 35 k-points, bands at 17 k-points, cell with vacuum): 9.8 min on 16 vCPUs (AMD EPYC).", "r²SCAN single point with band energies, 2 runs (26 atoms, bands at 1 k-point): 19 s (30 k-points) and 21 s (18 k-points) on 4 vCPUs (AMD EPYC).", "HSE06 single point with band energies (26 atoms, 18 k-points, bands at 2 k-points): 32 s on 16 vCPUs (AMD EPYC).", "HSE06 single point (78 atoms, 6 k-points, cell with vacuum): 1.8 h on 16 vCPUs (Intel Xeon).", "Together these used 69 vCPU-hours.", "These runs were for 7 cuts of its faces together."]}}